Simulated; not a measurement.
{"formula": "CaRh2P2", "space_group": "I4/mmm", "property": "surface energy and work function", "of": {"face": "(1 0 3)", "termination": "Rh, with P at 0.24 Å beneath it as cut"}, "method": {"name": "r²SCAN on a slab", "program": "dft", "known_error": "In our r²SCAN tests, work functions were 0.2 eV too low on average and up to 0.7 (37 faces of 16 crystals), and five elements' mean surface energies within 21% of measurement; compounds' are untested."}, "notes": ["The surface stress is rough: in our test on one face of a metal, it went from 0.8 to 1.9 N/m with the mesh and the thickness.", "The cut breaks 12.9 Ca–P (3.05 Å), 6.5 Rh–P (2.39 Å), 6.5 Rh–Rh (2.83 Å) and 3.2 P–P (2.24 Å) bonds per nm², for the two new faces together.", "The slab is bare and stoichiometric. A learned potential (PET-OMat) chose its cut and starting positions, from which r²SCAN relaxed it. A reconstruction may have been missed, and no other thickness was tried.", "The remaining notes are on the crystal's structure and ground state.", "A real form can lie above another if it is made at high pressure or temperature. DFT can also misrank two forms, as r²SCAN puts rutile above anatase, and hcp Co above bcc."], "structure": {"cell": {"a": 4.009, "c": 9.684}, "sites": [["Ca", "2a", 0, 0, 0], ["Rh", "4d", 0, 0.5, 0.25], ["P", "4e", 0, 0, 0.3843]], "relaxed_in": "r²SCAN", "starting_structure": "a calculated one from the Materials Project", "slab": {"atoms": 30, "thickness_A": 15.1, "surface_cell": {"a": 4.01, "b": 7.98, "gamma": 104.6}}}, "values": {"surface_energy_J_per_m2": 0.83, "work_function_eV": 3.66, "tensile_surface_stress_averaged_over_directions_N_per_m": 0.3, "outer_atoms_move_out_from_slab_middle_A": {"Rh": -0.34}}, "ground_state": {"method": "r²SCAN", "program": "dft", "energy_above_hull_meV_per_atom": 32, "magnetic_order": "none"}, "notes_on_the_results": {"notes": ["The remaining notes are on the crystal's structure and ground state.", "The crystal lies 32 meV per atom above another structure of this formula, one built by analogy with a form of CaIr₂P₂, in space group P3_221."]}, "run_times": {"this_property": ["The learned potential PET-OMat, first guess at the structure, which DFT may not use (5 atoms): 12 s on 4 vCPUs (AMD EPYC).", "The learned potential PET-OMat, screening and relaxations of candidate slabs, 3 runs (at most 112 atoms): from 31 s (1 face) to 89 s (12 faces) on 16 vCPUs (AMD EPYC), summing to 2.7 min.", "r²SCAN relaxation in a fixed cell, 4 runs (cell with vacuum, 5 steps): from 15 s (15 atoms, 81 k-points) to 48 s (30 atoms, 45 k-points) on 16 vCPUs (AMD EPYC), summing to 1.9 min.", "r²SCAN single point, 4 runs: from 18 s (10 atoms, 1,372 k-points) to 85 s (30 atoms, 98 k-points, cell with vacuum) on 16 vCPUs (AMD EPYC), summing to 2.9 min.", "r²SCAN single point, 4 runs: from 12 s (5 atoms, 14×14×14 k-mesh) to 43 s (5 atoms, 2,548 k-points) on 4 vCPUs (AMD EPYC), summing to 2.2 min.", "Together these used 2.2 vCPU-hours.", "These runs were for 4 cuts of its faces together."]}}